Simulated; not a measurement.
{"formula": "Li4Sc3PuSe8", "space_group": "R-3m", "property": "relaxed structure and formation energy", "method": {"name": "r²SCAN", "program": "dft", "known_error": "On compounds of Pa to Cm in our tests, with or without rVV10, it missed over 50 measured formation enthalpies by 0.07 to 0.08 eV per atom and 147 volumes by 2.2% on average."}, "notes": ["A learned potential took the relaxation's first steps, and DFT finished it. No distortion of lower symmetry was looked for, except any that an order of spins or orbitals brings, so the crystal may be unstable against one.", "The values with spin–orbit coupling rest on a further run, with no atom moved and the spins started along c. All the others leave it out. With Pa to Cm we haven't tested the coupling's effect on the formation energy against measurement, and it can differ much between functionals and between programs.", "The hull is built from a list of measured and predicted phases of these elements, in the same method. Most of those were relaxed by a learned potential and then loosely by DFT, which in a few left the potential's cell as it was.", "In our tests the cohesive energies of 22 transition metals missed by 0.4 eV per atom on average, and a compound carries its elements' errors in proportion.", "In our tests the cohesive energies of Th to Cm missed by up to 1 eV per atom.", "The density takes Pu's mass number as 244.", "A label such as Li1 counts that element's sites, in the structure's order.", "Our list of phases has no other structure of this formula, so none was compared.", "A partly filled 5f shell has several states in r²SCAN, and a calculation can end in one that is up to 0.1 eV per atom above the lowest, with another gap and another ranking of the magnetic orders.", "The moments on plutonium are the spins alone, without the orbital moment, which opposes the spin and is usually as large or larger. The real moments on plutonium, and their order, may be quite different, or they may vanish. With five 5f electrons plutonium's real moment is about 1 μB at most, and with six it is zero, so a larger spin here doesn't mean a larger real moment.", "Plutonium has no stable isotope, so this crystal is radioactive.", "Whether the band gap is direct is left open, since the calculated cell is nearly 4 copies of a smaller one, whose bands it folds together. r²SCAN puts the filled 5f levels of plutonium too high and the empty ones too low, so the real gap may be much wider than r²SCAN's.", "With spin–orbit coupling a gap in r²SCAN is usually too narrow, so it needn't be nearer the real one than the gap without.", "r²SCAN can choose the wrong magnetic order, or give one to a crystal that really has none."], "caution": "Some of these results are doubtful; see the notes after them.", "structure": {"cell": {"a": 7.886, "c": 19.246}, "sites": [["Li", "3a", 0, 0, 0], ["Li", "9e", 0.5, 0, 0], ["Sc", "9d", 0.5, 0, 0.5], ["Pu", "3b", 0, 0, 0.5], ["Se", "6c", 0, 0, 0.2464], ["Se", "18h", 0.1589, 0.8411, 0.0846]], "relaxed_in": "r²SCAN", "before_relaxation": {"source": "a calculated one from the Alexandria database", "space_group": "R-3m", "cell": {"a": 7.87, "c": 19.281}, "sites": [["Li", "3a", 0, 0, 0], ["Li", "9e", 0.5, 0, 0], ["Sc", "9d", 0.5, 0, 0.5], ["Pu", "3b", 0, 0, 0.5], ["Se", "6c", 0, 0, 0.2471], ["Se", "18h", 0.16, 0.84, 0.0843]]}}, "values": {"formation_energy_eV_per_atom": -1.798, "energy_above_hull_meV_per_atom": 15, "cohesive_energy_eV_per_atom": 4.41, "band_gap_eV": 0.74, "density_g_per_cm3": 4.99, "volume_Å3_per_atom": 21.59, "magnetic_order": "ferromagnetic", "kind_of_order_is_decided_in_this_method": false, "net_moment_μB_per_formula_unit": 5.0, "formation_energy_with_spin_orbit_eV_per_atom": -1.793, "band_gap_with_spin_orbit_eV": 0.56, "dimensions_of_bonding": 3, "is_polar": false, "nearest_neighbours_Å": {"Li–Se": 2.71, "Sc–Se": 2.73, "Pu–Se": 2.86}, "neighbours": {"Li1": "6 Se at 2.71 Å [LiSe₆ octahedron]", "Li2": "6 Se (2 at 2.82 and 4 at 2.84 Å) [LiSe₆ octahedron, angles 87 to 93°]", "Sc": "6 Se (4 at 2.73 and 2 at 2.75 Å) [ScSe₆ octahedron]", "Pu": "6 Se at 2.86 Å [PuSe₆ octahedron]", "Se1": "3 Sc at 2.75 Å and 3 Li at 2.82 Å", "Se2": "3 Li (1 at 2.71 and 2 at 2.84 Å), 2 Sc at 2.73 Å and 1 Pu at 2.86 Å"}, "shortest_distances_of_other_pairs_Å": {"Li–Sc": 3.93, "Li–Pu": 3.93, "Li–Li": 3.94, "Sc–Sc": 3.94, "Sc–Pu": 3.94}, "lowest_mixture_of_other_formulas": [{"formula": "LiScSe2", "space_group": "R-3m", "share_of_atoms": 0.75, "formation_energy_eV_per_atom": -1.831, "structure_is_by_analogy": true}, {"formula": "Pu2Se3", "space_group": "Pnma", "share_of_atoms": 0.156, "formation_energy_eV_per_atom": -1.955, "structure_is_from": "the Materials Project"}, {"formula": "Li2Se", "space_group": "Fm-3m", "share_of_atoms": 0.094, "formation_energy_eV_per_atom": -1.429, "structure_is_from": "the Materials Project"}], "energy_above_that_mixture_meV_per_atom": 15}, "notes_on_the_results": {"notes": ["Another state ties with parallel spins, which are shown by convention.", "Through its 6 Se, Li1 shares edges with 6 Li and 6 Sc, and corners with 6 Pu. Through its 6 Se, Li2 shares edges with 6 Li, 4 Sc and 2 Pu, and corners with 6 Sc. Through its 6 Se, Sc shares edges with 6 Li, 4 Sc and 2 Pu, and corners with 6 Li. Through its 6 Se, Pu shares edges with 6 Li and 6 Sc, and corners with 6 Li.", "The formation energy is relative to bcc Li, hcp Sc (ferromagnetic in r²SCAN, unlike the real metal; the moments lower that metal by about 40 meV per Sc atom), distorted δ-Pu (not its usual form, antiferromagnetic in r²SCAN, unlike the real metal) and trigonal Se.", "The magnetic order is undecided, since the lowest states are too close to rank with confidence.", "Spin–orbit coupling changes the gap by at most a third, and on average narrows the direct gaps by under a third of the least one, so the bands are taken not to be inverted by it."]}, "run_times": {"relaxation_and_ground_state": ["The learned potential PET-OMat, first guess at the structure, which DFT may not use (16 atoms): 13 s on 4 vCPUs (AMD EPYC).", "r²SCAN single point, 2 runs (16 atoms, spin-polarised): 60 s (3×3×3 k-mesh) and 2.0 min (4×4×4 k-mesh, light settings) on 4 vCPUs (Intel Xeon).", "r²SCAN single point, 13 runs (spin-polarised): from 32 s (16 atoms, 5×5×5 k-mesh, light settings) to 11 min (32 atoms, 64 k-points) on 16 vCPUs, summing to 33 min.", "r²SCAN relaxation, 7 runs (spin-polarised): from 1.8 min (16 atoms, 5×5×5 k-mesh, 6 steps) to 14 min (32 atoms, 64 k-points, 4 steps) on 16 vCPUs, summing to 39 min.", "r²SCAN single point with band energies, 3 runs (16 atoms, spin-polarised): from 50 s (48 k-points, bands at 16 k-points) to 64 s (120 k-points, bands at 134 k-points) on 16 vCPUs, summing to 2.9 min.", "r²SCAN+SOC single point with band energies, 2 runs (16 atoms, 48 k-points): 7.6 min (bands at 16 k-points) and 15 min (with a search for the band edges over many further k-points) on 16 vCPUs (Intel Xeon).", "Together these used 26 vCPU-hours."]}}